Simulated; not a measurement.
{"formula": "Ba4S", "space_group": "Pm-3m", "property": "relaxed structure and formation energy", "method": {"name": "r²SCAN+rVV10", "program": "dft"}, "notes": ["A learned potential took the relaxation's first steps, and DFT finished it. No distortion of lower symmetry was looked for, except any that an order of spins or orbitals brings, so the crystal may be unstable against one.", "The hull is built from a list of measured and predicted phases of these elements, in the same method. Most of those were relaxed by a learned potential and then loosely by DFT, which in a few left the potential's cell as it was.", "The states at the Fermi level are averaged over about 0.1 eV.", "A label such as Ba1 counts that element's sites, in the structure's order.", "The formation energy is relative to bcc Ba and orthorhombic S₈.", "Our list of phases has no other structure of this formula, so none was compared."], "caution": "Some of these results are doubtful; see the notes after them.", "structure": {"cell": {"a": 6.363}, "sites": [["Ba", "1a", 0, 0, 0], ["Ba", "3c", 0, 0.5, 0.5], ["S", "1b", 0.5, 0.5, 0.5]], "relaxed_in": "r²SCAN+rVV10", "before_relaxation": {"source": "a calculated one from the Alexandria database", "space_group": "Pm-3m", "cell": {"a": 6.412}, "sites": [["Ba", "1a", 0, 0, 0], ["Ba", "3c", 0, 0.5, 0.5], ["S", "1b", 0.5, 0.5, 0.5]]}}, "values": {"formation_energy_eV_per_atom": -0.874, "energy_above_hull_meV_per_atom": 105, "cohesive_energy_eV_per_atom": 3.27, "band_gap_eV": 0.0, "states_at_fermi_level_per_eV_per_atom": 1.04, "unenhanced_sommerfeld_coefficient_mJ_per_K2_per_mol_of_atoms": 2.45, "density_g_per_cm3": 3.75, "volume_Å3_per_atom": 51.51, "magnetic_order": "antiferromagnetic", "kind_of_order_is_decided_in_this_method": true, "net_moment_μB_per_formula_unit": 0.0, "dimensions_of_bonding": 3, "is_polar": false, "nearest_neighbours_Å": {"Ba–S": 3.18, "Ba–Ba": 4.5}, "neighbours": {"Ba1": "12 Ba at 4.50 Å [cuboctahedron]", "Ba2": "2 S at 3.18 Å (180° apart) and 12 Ba at 4.50 Å", "S": "6 Ba at 3.18 Å [SBa₆ octahedron]"}, "lowest_mixture_of_other_formulas": [{"formula": "Ba", "share_of_atoms": 0.6}, {"formula": "BaS", "space_group": "Fm-3m", "share_of_atoms": 0.4, "formation_energy_eV_per_atom": -2.448, "structure_is_from": "the Materials Project"}], "energy_above_that_mixture_meV_per_atom": 105}, "notes_on_the_results": {"notes": ["Only some starts reach its moments, and DFT often gives such a metal moments that the real one lacks, so this one's may not be real."], "on_the_method": {"known_error": "On compounds with a large volume per atom in our tests, it missed measured formation enthalpies by 0.06 eV per atom and volumes by 1.7% on average. Its competing phases and elements may have used any of our builds. Put on one zero, their energies agreed within 0.13 meV per atom in nine of ten, but about one magnetic run in fifty ended in another state."}}, "run_times": {"relaxation_and_ground_state": ["The learned potential PET-MAD, first guess at the structure, which DFT may not use (5 atoms): 14 s on 4 vCPUs (Intel Xeon).", "r²SCAN+rVV10 single point, 7 runs: from 4 s (5 atoms, 128 k-points, light settings) to 44 s (10 atoms, 64 k-points, spin-polarised, light settings) on 4 vCPUs (Intel Xeon), summing to 2.2 min.", "r²SCAN+rVV10 relaxation (5 atoms, 128 k-points, spin-polarised, 4 steps): 22 s on 4 vCPUs (Intel Xeon).", "r²SCAN+rVV10 relaxation, 3 runs: from 7 s (5 atoms, 500 k-points, 4 steps) to 12 s (5 atoms, 500 k-points, spin-polarised, 3 steps) on 16 vCPUs (AMD EPYC), summing to 26 s.", "r²SCAN+rVV10 single point with band energies (10 atoms, 6×6×6 k-mesh, bands at 32 k-points, spin-polarised): 15 s on 16 vCPUs (AMD EPYC).", "Together these used 22 vCPU-minutes."]}}